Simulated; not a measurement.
{"formula": "NbBr4", "space_group": "C2/m", "property": "Bader charges", "method": {"name": "r²SCAN+rVV10, with Bader's analysis of the density", "program": "our DFT code", "known_error": "In our tests on over 100 crystals, our DFT code's and VASP's mean charges of an element differed by 0.01 e in the median, and by about 0.3 e at most, in perchlorates, where our DFT code's match a calculation with all the electrons."}, "notes": ["Sites are numbered by element in the order of the structure's list, and are given only where an element's atoms differ by 0.05 e or more.", "A Bader charge is not an oxidation state: in a salt it's usually smaller, and in an alloy it also counts how the atoms share the space.", "Our own script averages the atoms' charges, and gives any maximum of the density on a bond between two like atoms of a non-metal or metalloid to those atoms."], "caution": "The crystal's structure or ground state is in some doubt; see the notes after the results.", "values": {"mean_charges_e": {"Nb": 1.87, "Br": -0.47}, "charges_of_unlike_sites_e": {"Br1": -0.45, "Br2": -0.52, "Br3": -0.45}, "mean_basin_volumes_Å3": {"Nb": 13.2, "Br": 32.6}}, "structure": {"cell": {"a": 12.381, "b": 7.158, "c": 8.668, "beta": 131.66}, "sites": [["Nb", "4g", 0, 0.2161, 0], ["Br", "4i", 0.2196, 0, 0.1794], ["Br", "4i", 0.3091, 0, 0.8431], ["Br", "8j", 0.0329, 0.2449, 0.3129]], "relaxed_in": "r²SCAN+rVV10", "starting_structure": "a measured one from the Crystallography Open Database"}, "ground_state": {"method": "r²SCAN+rVV10", "program": "our DFT code", "energy_above_hull_meV_per_atom": 0, "magnetic_order": "none"}, "notes_on_the_results": {"notes": ["The remaining notes are on the crystal's structure and ground state.", "At its size, the gap in r²SCAN+rVV10 is typically 20 to 40% too narrow, by our tests, and can be under half the real one."]}, "run_times": {"this_property": ["Our DFT code, r²SCAN+rVV10 single point with Bader charges (10 atoms, 135 k-points): 10 s on 16 vCPUs (AMD EPYC)."]}}